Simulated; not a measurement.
{"formula": "BaCaSn2O6", "space_group": "Pmc2_1", "property": "relaxed structure and formation energy", "method": {"name": "r²SCAN", "program": "dft", "known_error": "On oxides and halides in our tests, it missed measured formation enthalpies by 0.07 eV per atom and volumes by 1% on average. Its competing phases and elements may have used any of our builds. Put on one zero, their energies agreed within 0.13 meV per atom in nine of ten, but about one magnetic run in fifty ended in another state."}, "notes": ["A learned potential took the relaxation's first steps, and DFT finished it. No distortion of lower symmetry was looked for, except any that an order of spins or orbitals brings, so the crystal may be unstable against one.", "The values with spin–orbit coupling rest on a further run, with no atom moved. All the others leave it out.", "The hull is built from a list of measured and predicted phases of these elements, in the same method. Most of those were relaxed by a learned potential and then loosely by DFT, which in a few left the potential's cell as it was.", "A label such as O1 counts that element's sites, in the structure's order.", "The formation energy is relative to bcc Ba, fcc Ca, grey Sn and O₂ molecules.", "Our list of phases has no other structure of this formula, so none was compared.", "The gap of an oxide of Zn, Cd, In or tetravalent Sn in r²SCAN is often half the real one."], "structure": {"cell": {"a": 8.132, "b": 5.713, "c": 5.755}, "sites": [["Ba", "2a", 0, 0.2432, 0], ["Ca", "2b", 0.5, 0.2493, 0.0622], ["Sn", "4c", 0.2585, 0.2491, 0.5194], ["O", "2a", 0, 0.2939, 0.5185], ["O", "2b", 0.5, 0.1643, 0.4864], ["O", "4c", 0.2314, 0.0352, 0.2329], ["O", "4c", 0.2998, 0.4661, 0.8014]], "relaxed_in": "r²SCAN", "before_relaxation": {"source": "a calculated one from the Open Quantum Materials Database", "space_group": "Pmc2_1", "cell": {"a": 8.157, "b": 5.727, "c": 5.777}, "sites": [["Ba", "2a", 0, 0.242, 0], ["Ca", "2b", 0.5, 0.2505, 0.0686], ["Sn", "4c", 0.2589, 0.2494, 0.524], ["O", "2a", 0, 0.2972, 0.5221], ["O", "2b", 0.5, 0.1581, 0.486], ["O", "4c", 0.2292, 0.0367, 0.236], ["O", "4c", 0.3036, 0.4636, 0.8083]]}}, "values": {"formation_energy_eV_per_atom": -2.434, "energy_above_hull_meV_per_atom": 47, "cohesive_energy_eV_per_atom": 5.2, "band_gap_eV": 2.43, "gap_is_direct": false, "least_direct_gap_eV": 2.48, "density_g_per_cm3": 6.34, "volume_Å3_per_atom": 13.37, "magnetic_order": "none", "formation_energy_with_spin_orbit_eV_per_atom": -2.43, "band_gap_with_spin_orbit_eV": 2.43, "least_direct_gap_with_spin_orbit_eV": 2.48, "dimensions_of_bonding": 3, "is_polar": true, "nearest_neighbours_Å": {"Sn–O": 2.03, "Ca–O": 2.4, "Ba–O": 2.6}, "neighbours": {"Ba": "10 O at 2.60 to 3.07 Å [2 more O at 3.42 Å]", "Ca": "8 O at 2.40 to 2.69 Å [4 more O at 3.32 to 3.38 Å]", "Sn": "6 O at 2.03 to 2.12 Å [SnO₆ octahedron, angles 84 to 95°]", "O1": "2 Sn at 2.12 Å (166° apart) and 4 Ba at 2.65 to 3.07 Å", "O2": "2 Sn at 2.03 Å (150° apart) and 2 Ca at 2.40 and 2.49 Å", "O3": "2 Sn at 2.05 and 2.06 Å (160° apart), 2 Ba at 2.60 and 2.90 Å and 1 Ca at 2.69 Å", "O4": "2 Sn at 2.07 and 2.08 Å (156° apart), 2 Ca at 2.54 and 2.68 Å and 1 Ba at 2.98 Å"}, "shortest_distances_of_other_pairs_Å": {"Ca–Sn": 3.28, "Ba–Sn": 3.47, "Sn–Sn": 3.93}, "lowest_mixture_of_other_formulas": [{"formula": "BaSnO3", "space_group": "Pm-3m", "share_of_atoms": 0.5, "formation_energy_eV_per_atom": -2.463, "structure_is_from": "the Materials Project"}, {"formula": "CaSnO3", "space_group": "Pnma", "share_of_atoms": 0.5, "formation_energy_eV_per_atom": -2.5, "structure_is_from": "the Materials Project"}], "energy_above_that_mixture_meV_per_atom": 47}, "notes_on_the_results": {"notes": ["Through its 10 O, Ba shares faces with 2 Ba and 4 Sn, edges with 2 Ba, 2 Ca and 4 Sn, and corners with 4 Ba and 4 Ca. Through its 8 O, Ca shares faces with 2 Sn, edges with 2 Ba, 2 Ca and 4 Sn, and corners with 4 Ba, 2 Ca and 2 Sn. Through its 6 O, Sn shares faces with 2 Ba and 1 Ca, edges with 2 Ba and 2 Ca, and corners with 1 Ca and 6 Sn (Sn–O–Sn 150 to 166°).", "No moments survive from a start with parallel spins.", "The band gap is indirect, from the zone-boundary point k = (0, 0.5, 0.5) to Γ. The least direct gap lies at Γ. Here k is in the reciprocal axes of the conventional cell."]}, "run_times": {"relaxation_and_ground_state": ["The learned potential PET-MAD, first guess at the structure, which DFT may not use (20 atoms): 23 s on 4 vCPUs (AMD EPYC).", "r²SCAN single point, 3 runs (20 atoms): from 15 s (24 k-points) to 30 s (150 k-points) on 4 vCPUs (AMD EPYC), summing to 71 s.", "r²SCAN relaxation (20 atoms, 36 k-points, 5 steps): 39 s on 4 vCPUs (AMD EPYC).", "r²SCAN single point with band energies (20 atoms, 36 k-points, bands at 72 k-points): 15 s on 16 vCPUs (AMD EPYC).", "r²SCAN single point with band energies, 2 runs (20 atoms, 36 k-points): 14 s (bands at 7 k-points) and 25 s (bands at 15 k-points) on 4 vCPUs (AMD EPYC).", "r²SCAN+SOC single point with band energies (20 atoms, 24 k-points, bands at 13 k-points): 22 s on 16 vCPUs (AMD EPYC).", "Together these used 21 vCPU-minutes."]}}